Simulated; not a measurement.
{"formula": "In3AlAs4", "space_group": "P-43m", "property": "core-level binding energy in X-ray photoemission", "of": {"line": "As 3d5/2"}, "method": {"name": "HSE06 without the valence electrons' spin–orbit coupling, with a core electron taken out of one atom in a supercell of 32 atoms, and the valence electrons relaxed (ΔSCF)", "program": "dft", "known_error": "In our tests without moments, this calculation in HSE06 put 15 measured lines of elements past Ti too low by 0.4 to 2.8 eV, so only differences between one element's crystals should be set against measurements."}, "notes": ["The hole leaves the supercell charged. The DFT code adds 0.20 eV for its periodic images, with the electrons' permittivity of 11.0 that it gives in r²SCAN.", "Counted from the valence band's top, an energy tells as much of that top as of the atom's charge, and a spectrum that is counted from the Fermi level would lie higher.", "The energies are the calculation's own, with no measured line to set their scale. In the supercell, the DFT code's search for a lower state of the electrons was off. Satellites, vibrations and surfaces are left out."], "caution": "The crystal's structure or ground state is in some doubt; see the notes after the results.", "structure": {"cell": {"a": 5.972}, "sites": [["In", "3c", 0, 0.5, 0.5], ["Al", "1a", 0, 0, 0], ["As", "4e", 0.2391, 0.2391, 0.2391]], "relaxed_in": "r²SCAN+rVV10", "starting_structure": "an ordered model of a disordered alloy, made by putting other elements into a structure from the Materials Project or the Crystallography Open Database and relaxing it with the learned potential PET-OMat"}, "values": {"binding_energy_from_the_valence_band_top_eV": 39.67, "counted_from": "the valence band's top"}, "ground_state": {"method": "r²SCAN+rVV10", "program": "dft", "energy_above_hull_meV_per_atom": 8, "magnetic_order": "none"}, "notes_on_the_results": {"notes": ["The same calculation in plain r²SCAN gives 40.74 eV. Part of that difference is the core's own, and alike in all of the element's crystals.", "The remaining notes are on the crystal's structure and ground state.", "At its size, the gap in r²SCAN+rVV10 is typically 20 to 40% too narrow, by our tests, and can be under half the real one."]}, "run_times": {"this_property": ["HSE06 single point (8 atoms, 32 k-points): 13 s on 16 vCPUs (AMD EPYC).", "r²SCAN DFPT permittivity and Born charges with their ground state (8 atoms, 256 k-points, 256-point k-mesh for the density and further k-points of its own for the field's response): 22 s on 16 vCPUs (AMD EPYC).", "pydefect, image-charge correction: 1 s on 4 vCPUs (AMD EPYC).", "HSE06 ΔSCF core-level binding energy from a ground state and a spin-polarised core-hole run (32 atoms, 2×2×2 k-mesh): 11 min on 16 vCPUs (AMD EPYC).", "r²SCAN+rVV10 single point (8 atoms, 32 k-points): 7 s on 4 vCPUs (AMD EPYC).", "r²SCAN single point (8 atoms, 32 k-points): 6 s on 4 vCPUs (AMD EPYC).", "r²SCAN ΔSCF core-level binding energy from a ground state and a spin-polarised core-hole run (32 atoms, 2×2×2 k-mesh): 25 s on 16 vCPUs (AMD EPYC).", "Together these used 3.2 vCPU-hours."]}}